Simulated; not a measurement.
{"formula": "KZn4SbO7", "space_group": "P6_3mc", "property": "refractive index and optical absorption", "method": {"name": "r²SCAN by independent particles, moved to HSE06's gap, without excitons, local fields, phonons or spin–orbit coupling", "program": "dft", "known_error": "In our tests on 54 crystals with direct gaps over 1.2 eV, it missed the refractive index measured below the gap by 3% on average, while Abbe numbers were about a quarter too high, and absorption near the edge was often only half the measured."}, "notes": ["If p, d or f levels of Sb form a band edge, spin–orbit coupling mixes them, which can shrink the spread between polarisations.", "The onsets share the error of HSE06's gap. In our tests on 31 oxides and halides of Zn, Cd, Ga, In, Ge, Sn or Sb, HSE06's gap was nearly always narrower than the measured one, by 0.55 eV on average.", "The remaining notes are on the crystal's structure and ground state.", "The gap of an oxide of Zn, Cd, In or tetravalent Sn in r²SCAN is often half the real one."], "structure": {"cell": {"a": 6.134, "c": 9.957}, "sites": [["K", "2b", "1/3", "2/3", 0], ["Zn", "2a", 0, 0, 0.0693], ["Zn", "6c", 0.1733, 0.8267, 0.3153], ["Sb", "2b", "1/3", "2/3", 0.6271], ["O", "2a", 0, 0, 0.2643], ["O", "6c", 0.1783, 0.8217, 0.5111], ["O", "6c", 0.4883, 0.5117, 0.7419]], "relaxed_in": "r²SCAN", "starting_structure": "a measured one from the Crystallography Open Database"}, "values": {"refractive_index_at_long_wavelengths": 1.9, "electronic_permittivity": 3.6, "refractive_index_at_589_nm": 1.96, "refractive_index_at_589_nm_by_polarisation": {"across c": 1.96, "along c": 1.97}, "birefringence_at_long_wavelengths": 0.008, "birefringence_at_589_nm": 0.01, "abbe_number": 15, "onset_of_direct_absorption_at_1_per_μm_eV": 2.91, "onset_above_band_gap_eV": 0.03, "onset_of_direct_absorption_at_10_per_μm_eV": 3.91, "direct_absorption_at_589_nm_per_μm": 0, "efficiency_of_an_ideal_solar_cell_0.5_μm_thick_by_direct_absorption_percent": 5.5}, "ground_state": {"method": "r²SCAN", "program": "dft", "energy_above_hull_meV_per_atom": 0, "magnetic_order": "none"}, "notes_on_the_results": {"notes": ["Every transition is moved up by 1.20 eV, which makes the least direct gap 2.89 eV, as in HSE06. That is also its band gap, to within 0.02 eV.", "The transition across r²SCAN's least direct gap, at Γ, is allowed: its Kane energy 2|p|²/m is 2.72 eV, as a mean over polarisations (4.1 across c and 0.00 along c). That is summed over the 4 transitions within about 0.03 eV of the lowest.", "Some polarisation reaches 1 per μm at 2.90 eV, and at 3.09 eV all of them do, a spread of 0.19 eV. By axis, it is first reached at 2.90 eV across c and 3.09 eV along c.", "Up to 10 eV, the mean ε₂, smoothed, has a peak of 2.5 at 8.3 eV.", "Sunlight (AM1.5G) offers 2.6 mA/cm² above the band gap of 2.88 eV, of which a film 500 nm thick on a mirror, with no reflection at its front, absorbs 2.3. With only the radiative loss of a perfect absorber with that gap, a film's efficiency would be 5.5%."]}, "run_times": {"this_property": ["HSE06 single point with band energies (26 atoms, 48 k-points, bands at 5 k-points): 84 s on 16 vCPUs (AMD EPYC).", "r²SCAN single point with independent-particle optics, 2 runs (26 atoms, 75 k-points): 30 s (1 k-point for the optics, 36 empty bands) and 16 min (73 empty bands) on 4 vCPUs (AMD EPYC).", "Together these used 90 vCPU-minutes."]}}